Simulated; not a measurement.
{"series": "Guests put into the same voids of amorphous W₆₄B₂₀N₁₆, in which only the guest changes", "guest": "Pd", "host": "amorphous W₆₄B₂₀N₁₆", "what": "One extra Pd atom, put in turn into each cell's roomiest void and the roomiest that lies 4.5 Å or more from that, and the lowest way that was found out of the place in which it comes to rest. That can be the site of a host atom, which it has pushed away. These are single hops, often uphill or with neighbours moving too, and not a path across the film.", "method": "Plane-wave PAW DFT in our DFT code, in neutral cells at the host's own lattice, with a Gaussian smearing of 0.1 eV and no vibrational terms. r²SCAN relaxed the atoms to about 0.025 eV/Å, and ran climbing-image elastic bands to 0.06, at the one k-point (¼, ¼, ¼) and without the program's default test that a top has only one unstable direction. Its energies are single points with a search for lower electronic states, on a shifted 2×2×2 mesh, with a smooth cutoff centred on 510 eV, and are extrapolated to no smearing. PBEsol and RPBE have the same structures, scaled to the host's volume in that functional, with no relaxation or search of their own, so a very low barrier can come out negative. They start from r²SCAN's state, or for a foreign guest from V to Ni afresh, with a moment on it.", "search": "The learned potential PET-MAD-S 1.6 let the guest fall, up to six times, to any lower state that it found within 2 Å or behind a barrier under 0.3 eV. It then pulled it in up to 16 directions until it rested in a well 2 Å or more away, and relaxed up to six of those paths. r²SCAN ran up to four of the lowest. From r²SCAN's start, another learned potential then made bands to up to 32 points around the guest, and r²SCAN ran up to three of the lowest. Where r²SCAN met a lower start, both searches proposed again from there, for up to six rounds in all. r²SCAN's lowest band from the last start that moves the guest 1.8 Å or more is given, with any that ends in a well preferred.", "definitions": "The solution energy is the cell's with the guest, less the host's and that of an atom of the guest's element. Where the host relaxed to a lower state once the guest was taken out, that state is the reference (host_settled_by_eV). The barrier is the path's top over its start, and the top over the element is the sum of those two. Any settling of the glass along the path counts in its top and end. An element's reference is its crystal, relaxed in each functional: face-centred cubic Pd (μB an atom: 0.4 in r²SCAN, 0.2 in PBEsol, 0.4 in RPBE, though the real metal is no magnet). A rate is (kT/h) exp(−barrier/kT), with that prefactor assumed, for a guest that is already at the start. It ignores the hop back, and so is no rate of diffusion. Neighbours lie within 0.45 Å of the sum of the two covalent radii. Charges and volumes are Bader's, and are null where the program warned of unstable basins at or beside the guest, and for Be, whose charges proved erratic. Moments are Hirshfeld's, and in a host that is otherwise no magnet a small one on the cell alone may be an artefact. atoms_near lists those within 3.6 Å of the guest, by their x, y and z from it in Å. band is at the one k-point, and gives each image's distance of the guest from its start in Å, and its energy in eV. Of the other bands, an unfinished one was usually stopped as too high, so its top is no saddle, and one to no well ends under 0.05 eV below its top. band's_warnings are the program's own codes. estimated_change_at_a_relaxed_volume_eV comes from the pressures and the bulk modulus, and isn't included in any value.", "lab_check": "This missed its check. It rests on three loose measurements of Cu's activation energy, with a mark of 25% on average. The last probably includes the energy of solution, and our mean top over the element is 58% under it. We found no value that we could use for amorphous Ta–N, Ta–Si–N, Ti–Si–N, W–N or a carbide. In 32 scored cases in metallic glasses the same barrier was on average 53% off, and too low in all. So these single hops' barriers and rates shouldn't be taken for those of long-range diffusion. No solution energy was checked.", "known_errors": "Sites differ, so in nitrides and carbides a case's mean solution energy has a standard error of about 0.24 eV (34% of its typical size), and its mean barrier one of 0.23 eV (18%). In other hosts those are 0.16 eV (26%) and 0.18 eV (16%). A missed path leaves a barrier too high, and a missed site leaves a solution energy too high and usually its barrier too low. A settling of the glass that no run exposed counts as binding, and leaves a solution energy too low. The later rounds of the search lowered the first round's top by over 0.1 eV in 161 of 791 voids. In 5% of hops the motion across the top is chiefly the host's, so the barrier of the guest's own step may differ. In 15 cases, a search twice as hard from another seed moved 90 solution energies by a mean of 0.24 eV (31% of their mean size): 22 down and 14 up by over 0.1 eV, and at worst by 2.0. It moved 88 barriers by a mean of 0.29 eV (22% of their mean size): 22 down and 24 up by over 0.1 eV, and at worst by 2.5. It moved those 15 cases' mean barriers by a mean of 0.16 eV (12% of their mean size). Going from the one k-point to the mesh moved 1309 barriers of voids and vacancies by a mean of 0.05 eV (5% of their mean size), and a 3×3×3 mesh then moved 16 voids' barriers by a mean of 0.02 eV (1% of their mean size). VASP's r²SCAN, on the same structures, differed from 23 barriers by a mean of 0.005 eV (0.5% of their mean size). The test of a top's order left 13 voids' barriers unchanged, 12 of them in metallic glasses. Three more, in trial cells of nitrides, gave no comparison, as the repeat found a lower start. No larger cell was tried.", "the_host": {"cells": "3 periodic cells with no surface, chosen from four or five for a low energy and no strong Bragg peak, though so small a cell can be partly ordered or demixed. Learned potentials quenched them from the melt (NEP89, under 1 GPa, at about 10 and 200 K/ps; PET-MAD-S 1.6 at about 400 K/ps), with springs to keep hot anions from pairing. The learned PET-MAD-S 1.6 annealed each briefly and kept whichever of 630 or more local disturbances, swaps of unlike atoms among them, lowered it, and r²SCAN relaxed it to about zero stress. Such a glass can still settle further, and a deposited film can be more porous, less pure or crystalline.", "atoms_in_a_cell": {"B": 22, "N": 18, "W": 70}, "in_r²SCAN_without_spin": {"density_g_cm3": 16.06, "one_cell's_rough_bulk_modulus_GPa": 290, "states_at_the_Fermi_level_per_eV_and_atom": 0.43, "mean_Bader_charges_e": {"B": -0.95, "N": -1.54, "W": 0.7}}}, "over_the_voids": {"solution_energy_eV": {"count": 6, "r²SCAN's_range": [0.33, 1.93], "r²SCAN's_standard_error": 0.24, "methods'_agreement_beyond_0.05_eV": {"on_each_member's_sign": {"agree": 6, "disagree": 0}, "on_each_pair's_order": {"agree": 10, "disagree": 3, "too_close_to_tell": 2}}}, "barrier_eV": {"count": 6, "r²SCAN's_range": [1.13, 2.19], "r²SCAN's_standard_error": 0.19, "methods'_agreement_beyond_0.05_eV": {"on_each_member's_sign": {"agree": 6, "disagree": 0}, "on_each_pair's_order": {"agree": 12, "disagree": 1, "too_close_to_tell": 2}}}, "top_over_the_element_eV": {"count": 6, "r²SCAN's_range": [1.46, 3.15], "r²SCAN's_standard_error": 0.27, "methods'_agreement_beyond_0.05_eV": {"on_each_member's_sign": {"agree": 6, "disagree": 0}, "on_each_pair's_order": {"agree": 14, "disagree": 0, "too_close_to_tell": 1}}}}, "voids": [{"cell": 1, "barrier_eV": {"PBEsol": 1.58, "RPBE": 1.5}, "end_over_start_eV": {"RPBE": 0.75}, "log10_of_the_hop's_rate_per_s": {"100 °C": {"r²SCAN": -10.2, "PBEsol": -8.4, "RPBE": -7.4, "spread": 2.8}, "400 °C": {"r²SCAN": 0.3, "PBEsol": 1.3, "RPBE": 1.9, "spread": 1.6}}, "in_r²SCAN": {"start's_distance_from_the_void_Å": 0.3, "at_the_start": {"neighbours": {"N": {"count": 1, "shortest_Å": 2.32, "mean_Å": 2.32}, "W": {"count": 8, "shortest_Å": 2.58, "mean_Å": 2.72}}, "charge_e": -0.55, "volume_Å³": 15.2, "moment_μB": 0.0}, "host_atoms_displaced_over_1_Å_at_the_start": {}, "rise_in_the_cell's_pressure_on_insertion_GPa": 3.14, "estimated_change_at_a_relaxed_volume_eV": {"solution_energy": -0.15, "barrier": -0.06}, "at_the_top": {"neighbours": {"N": {"count": 1, "shortest_Å": 2.25, "mean_Å": 2.25}, "W": {"count": 9, "shortest_Å": 2.52, "mean_Å": 2.79}}, "charge_e": -0.56, "volume_Å³": 15.6, "moment_μB": 0.0}, "moving_most_across_the_top": "B, 4.4 Å from the guest", "at_the_end": {"neighbours": {"W": {"count": 11, "shortest_Å": 2.56, "mean_Å": 2.84}}, "charge_e": -0.82, "volume_Å³": 16.7, "moment_μB": 0.0}, "jump_Å": 2.07, "neighbours_left_behind": 4, "other_atoms_that_moved_over_1_Å": ["N 2.2", "B 1.9", "W 1.6"], "band": [[0.0, 0.0], [0.0, -0.03], [0.1, 0.93], [0.1, 1.11], [0.1, 1.11], [0.1, 1.16], [0.1, 1.19], [0.2, 1.45], [0.6, 1.57], [1.1, 1.18], [2.1, 0.73]], "band's_warnings": ["neb_end_point"], "other_bands'_tops_eV": ["2.90", "2.33 (unfinished)", "2.41 (unfinished)", "2.52 (unfinished)", "2.53 (unfinished)", "3.71 (unfinished)"], "moved_with_spin": false, "rise_in_the_cell's_pressure_from_start_to_top_GPa": 0.61}}, {"cell": 1, "took_the_site_of_a_host_atom": "N", "solution_energy_eV": {"r²SCAN": 1.93, "PBEsol": 1.76, "RPBE": 1.78}, "barrier_eV": {"r²SCAN": 1.22, "PBEsol": 1.21, "RPBE": 1.12}, "top_over_the_element_eV": {"r²SCAN": 3.15, "PBEsol": 2.97, "RPBE": 2.9}, "end_over_start_eV": {"r²SCAN": 0.65, "PBEsol": 0.6, "RPBE": 0.52}, "log10_of_the_hop's_rate_per_s": {"100 °C": {"r²SCAN": -3.6, "PBEsol": -3.4, "RPBE": -2.2, "spread": 1.4}, "400 °C": {"r²SCAN": 4.0, "PBEsol": 4.1, "RPBE": 4.8, "spread": 0.8}}, "in_r²SCAN": {"start's_distance_from_the_void_Å": 1.0, "at_the_start": {"neighbours": {"B": {"count": 1, "shortest_Å": 2.46, "mean_Å": 2.46}, "W": {"count": 9, "shortest_Å": 2.46, "mean_Å": 2.73}}, "charge_e": -0.73, "volume_Å³": 15.2, "moment_μB": 0.0, "atoms_near": "B 1.86 1.39 0.82; W -0.13 2.44 0.32; W -0.21 -2.11 1.35; W 0.19 -0.08 -2.54; N 2.06 -0.36 -1.62; N 1.45 -1.12 1.92; W -1.92 -1.73 -0.92; W -2.39 0.44 1.32; W -1.97 1.31 -1.47; W 1.06 -2.25 -1.28; W 0.25 0.39 2.83; W 2.21 1.68 -1.41; N -3.12 -0.02 -0.49; B -1.66 -1.10 2.67; B -2.45 2.57 0.39"}, "host_atoms_displaced_over_1_Å_at_the_start": {"N": 1}, "rise_in_the_cell's_pressure_on_insertion_GPa": 3.77, "estimated_change_at_a_relaxed_volume_eV": {"solution_energy": -0.22, "barrier": -0.1}, "at_the_top": {"neighbours": {"B": {"count": 1, "shortest_Å": 2.04, "mean_Å": 2.04}, "N": {"count": 2, "shortest_Å": 2.08, "mean_Å": 2.19}, "W": {"count": 8, "shortest_Å": 2.5, "mean_Å": 2.77}}, "charge_e": -0.37, "volume_Å³": 14.5, "moment_μB": 0.0}, "moving_most_across_the_top": "N, 2.1 Å from the guest", "at_the_end": {"neighbours": {"B": {"count": 1, "shortest_Å": 2.34, "mean_Å": 2.34}, "N": {"count": 2, "shortest_Å": 2.4, "mean_Å": 2.44}, "W": {"count": 8, "shortest_Å": 2.55, "mean_Å": 2.71}}, "charge_e": -0.53, "volume_Å³": 15.3, "moment_μB": 0.0}, "jump_Å": 3.46, "neighbours_left_behind": 8, "other_atoms_that_moved_over_1_Å": ["N 1.1"], "band": [[0.0, 0.0], [0.0, 0.02], [0.7, 0.66], [1.1, 1.16], [1.2, 0.58], [1.4, 0.46], [1.9, 0.93], [2.5, 1.11], [3.1, 0.7], [3.5, 0.43], [3.5, 0.45]], "band's_warnings": ["neb_end_point"], "other_bands'_tops_eV": ["1.28 (unfinished)", "2.24 (unfinished)", "3.17 (unfinished)"], "moved_with_spin": false, "rise_in_the_cell's_pressure_from_start_to_top_GPa": 0.8}}, {"cell": 2, "solution_energy_eV": {"r²SCAN": 0.33, "PBEsol": 0.08, "RPBE": 0.44}, "barrier_eV": {"r²SCAN": 1.13, "PBEsol": 1.29, "RPBE": 0.95}, "top_over_the_element_eV": {"r²SCAN": 1.46, "PBEsol": 1.37, "RPBE": 1.39}, "end_over_start_eV": {"r²SCAN": 0.73, "PBEsol": 0.79, "RPBE": 0.63}, "log10_of_the_hop's_rate_per_s": {"100 °C": {"r²SCAN": -2.4, "PBEsol": -4.6, "RPBE": 0.0, "spread": 4.6}, "400 °C": {"r²SCAN": 4.7, "PBEsol": 3.5, "RPBE": 6.0, "spread": 2.5}}, "in_r²SCAN": {"start's_distance_from_the_void_Å": 0.9, "at_the_start": {"neighbours": {"B": {"count": 1, "shortest_Å": 2.28, "mean_Å": 2.28}, "N": {"count": 1, "shortest_Å": 2.45, "mean_Å": 2.45}, "W": {"count": 8, "shortest_Å": 2.56, "mean_Å": 2.73}}, "charge_e": -0.62, "volume_Å³": 15.9, "moment_μB": 0.0}, "host_atoms_displaced_over_1_Å_at_the_start": {"B": 1, "N": 3}, "rise_in_the_cell's_pressure_on_insertion_GPa": 2.2, "estimated_change_at_a_relaxed_volume_eV": {"solution_energy": -0.08, "barrier": -0.11}, "at_the_top": {"neighbours": {"B": {"count": 1, "shortest_Å": 2.09, "mean_Å": 2.09}, "N": {"count": 2, "shortest_Å": 2.19, "mean_Å": 2.2}, "W": {"count": 9, "shortest_Å": 2.54, "mean_Å": 2.98}}, "charge_e": -0.27, "volume_Å³": 15.3, "moment_μB": 0.0}, "moving_most_across_the_top": "the guest", "at_the_end": {"neighbours": {"B": {"count": 1, "shortest_Å": 2.3, "mean_Å": 2.3}, "N": {"count": 2, "shortest_Å": 2.09, "mean_Å": 2.19}, "W": {"count": 9, "shortest_Å": 2.51, "mean_Å": 2.82}}, "charge_e": -0.47, "volume_Å³": 14.6, "moment_μB": 0.0}, "jump_Å": 2.08, "neighbours_left_behind": 4, "other_atoms_that_moved_over_1_Å": ["N 1.3", "B 1.1"], "band": [[0.0, 0.0], [0.1, 0.67], [0.1, 0.57], [0.1, 0.47], [0.2, 0.53], [0.4, 0.44], [0.5, 0.69], [1.2, 1.15], [1.8, 0.71], [2.0, 0.6], [2.1, 0.66]], "band's_warnings": ["neb_end_point"], "other_bands'_tops_eV": ["1.74", "2.32", "2.36", "1.74 (unfinished)", "2.31 (unfinished)"], "moved_with_spin": false, "rise_in_the_cell's_pressure_from_start_to_top_GPa": 1.28}}, {"cell": 2, "solution_energy_eV": {"r²SCAN": 0.42, "PBEsol": 0.5, "RPBE": 0.3}, "barrier_eV": {"r²SCAN": 1.44, "PBEsol": 1.47, "RPBE": 1.45}, "top_over_the_element_eV": {"r²SCAN": 1.86, "PBEsol": 1.98, "RPBE": 1.75}, "end_over_start_eV": {"r²SCAN": 0.76, "PBEsol": 0.62}, "log10_of_the_hop's_rate_per_s": {"100 °C": {"r²SCAN": -6.6, "PBEsol": -7.0, "RPBE": -6.8, "spread": 0.4}, "400 °C": {"r²SCAN": 2.4, "PBEsol": 2.1, "RPBE": 2.3, "spread": 0.3}}, "in_r²SCAN": {"start's_distance_from_the_void_Å": 1.1, "at_the_start": {"neighbours": {"B": {"count": 2, "shortest_Å": 2.08, "mean_Å": 2.08}, "W": {"count": 8, "shortest_Å": 2.53, "mean_Å": 2.81}}, "charge_e": -0.82, "volume_Å³": 16.0, "moment_μB": 0.0}, "host_atoms_displaced_over_1_Å_at_the_start": {"B": 1, "W": 2}, "rise_in_the_cell's_pressure_on_insertion_GPa": 5.25, "estimated_change_at_a_relaxed_volume_eV": {"solution_energy": -0.44, "barrier": -0.08}, "at_the_top": {"neighbours": {"B": {"count": 2, "shortest_Å": 2.14, "mean_Å": 2.28}, "W": {"count": 7, "shortest_Å": 2.58, "mean_Å": 2.84}}, "charge_e": -0.59, "volume_Å³": 17.9, "moment_μB": 0.0}, "moving_most_across_the_top": "the guest", "at_the_end": {"neighbours": {"B": {"count": 2, "shortest_Å": 2.2, "mean_Å": 2.3}, "W": {"count": 9, "shortest_Å": 2.6, "mean_Å": 2.88}}, "charge_e": -0.67, "volume_Å³": 17.3, "moment_μB": 0.0}, "jump_Å": 2.32, "neighbours_left_behind": 5, "other_atoms_that_moved_over_1_Å": ["W 2.2", "W 1.5"], "band": [[0.0, 0.0], [0.0, 0.09], [0.2, 0.43], [0.4, 1.15], [0.6, 1.3], [1.5, 1.42], [2.3, 0.72]], "band's_warnings": ["neb_end_point"], "other_bands'_tops_eV": ["2.73", "2.72 (unfinished)", "3.22 (unfinished)", "3.44 (unfinished)", "4.61 (unfinished)"], "moved_with_spin": false, "rise_in_the_cell's_pressure_from_start_to_top_GPa": 0.48}}, {"cell": 3, "took_the_site_of_a_host_atom": "B", "solution_energy_eV": {"r²SCAN": 0.8, "PBEsol": 0.53, "RPBE": 0.81}, "barrier_eV": {"r²SCAN": 2.19, "PBEsol": 2.12, "RPBE": 2.12}, "top_over_the_element_eV": {"r²SCAN": 2.99, "PBEsol": 2.66, "RPBE": 2.93}, "end_over_start_eV": {"r²SCAN": 1.89, "PBEsol": 1.75, "RPBE": 1.76}, "log10_of_the_hop's_rate_per_s": {"100 °C": {"r²SCAN": -16.6, "PBEsol": -15.8, "RPBE": -15.7, "spread": 0.9}, "400 °C": {"r²SCAN": -3.2, "PBEsol": -2.7, "RPBE": -2.7, "spread": 0.5}}, "in_r²SCAN": {"start's_distance_from_the_void_Å": 1.5, "at_the_start": {"neighbours": {"B": {"count": 1, "shortest_Å": 2.15, "mean_Å": 2.15}, "N": {"count": 1, "shortest_Å": 2.49, "mean_Å": 2.49}, "W": {"count": 9, "shortest_Å": 2.63, "mean_Å": 2.89}}, "charge_e": -0.47, "volume_Å³": 16.0, "moment_μB": 0.0}, "host_atoms_displaced_over_1_Å_at_the_start": {"B": 1, "N": 1, "W": 1}, "rise_in_the_cell's_pressure_on_insertion_GPa": 2.09, "estimated_change_at_a_relaxed_volume_eV": {"solution_energy": -0.06, "barrier": -0.05}, "at_the_top": {"neighbours": {"B": {"count": 2, "shortest_Å": 2.2, "mean_Å": 2.22}, "W": {"count": 8, "shortest_Å": 2.47, "mean_Å": 2.83}}, "charge_e": -0.58, "volume_Å³": 15.6, "moment_μB": 0.0}, "moving_most_across_the_top": "the guest", "at_the_end": {"neighbours": {"B": {"count": 3, "shortest_Å": 2.15, "mean_Å": 2.45}, "W": {"count": 9, "shortest_Å": 2.62, "mean_Å": 2.91}}, "charge_e": -0.53, "volume_Å³": 16.4, "moment_μB": 0.0}, "jump_Å": 2.64, "neighbours_left_behind": 5, "other_atoms_that_moved_over_1_Å": ["W 2.4", "B 1.4"], "band": [[0.0, 0.0], [0.0, 0.03], [0.1, 0.04], [0.2, 0.39], [0.6, 0.75], [1.3, 1.81], [1.8, 2.34], [2.1, 2.29], [2.3, 2.28], [2.5, 2.06], [2.6, 2.0]], "band's_warnings": ["neb_end_point"], "other_bands'_tops_eV": ["2.87", "2.87", "2.93", "2.83 (unfinished)", "3.89 (unfinished)"], "moved_with_spin": false, "rise_in_the_cell's_pressure_from_start_to_top_GPa": 0.72}}, {"cell": 3, "took_the_site_of_a_host_atom": "W", "doubts": ["Some of these results are doubtful; see the notes after them."], "solution_energy_eV": {"r²SCAN": 0.5, "PBEsol": 0.35, "RPBE": 0.46}, "barrier_eV": {"r²SCAN": 2.19, "PBEsol": 2.16, "RPBE": 2.02}, "top_over_the_element_eV": {"r²SCAN": 2.69, "PBEsol": 2.51, "RPBE": 2.48}, "end_over_start_eV": {"r²SCAN": 1.79, "PBEsol": 1.84, "RPBE": 1.73}, "log10_of_the_hop's_rate_per_s": {"100 °C": {"r²SCAN": -16.6, "PBEsol": -16.3, "RPBE": -14.4, "spread": 2.2}, "400 °C": {"r²SCAN": -3.2, "PBEsol": -3.0, "RPBE": -2.0, "spread": 1.2}}, "in_r²SCAN": {"start's_distance_from_the_void_Å": 2.3, "at_the_start": {"neighbours": {"B": {"count": 1, "shortest_Å": 2.15, "mean_Å": 2.15}, "N": {"count": 1, "shortest_Å": 2.0, "mean_Å": 2.0}, "W": {"count": 7, "shortest_Å": 2.58, "mean_Å": 2.96}}, "charge_e": -0.24, "volume_Å³": 17.0, "moment_μB": 0.0, "atoms_near": "N 0.61 -1.89 0.26; B 2.03 0.59 0.39; W 0.08 0.00 -2.58; W 0.43 2.71 -0.36; W -2.21 1.72 0.65; N 1.93 1.91 1.02; N -1.42 2.34 -1.01; N -0.05 -1.15 2.72; W -0.97 -2.55 1.31; W -2.11 -0.35 2.17; W 1.75 -1.82 1.91; W 2.59 0.67 -1.85; N -1.24 1.73 2.61; N -1.86 0.59 -2.76; W -3.28 -1.14 -0.17; B -1.82 -2.94 -0.75"}, "host_atoms_displaced_over_1_Å_at_the_start": {"B": 1, "N": 3, "W": 3}, "rise_in_the_cell's_pressure_on_insertion_GPa": 3.03, "estimated_change_at_a_relaxed_volume_eV": {"solution_energy": -0.13, "barrier": -0.18}, "at_the_top": {"neighbours": {"B": {"count": 2, "shortest_Å": 2.04, "mean_Å": 2.23}, "N": {"count": 2, "shortest_Å": 1.97, "mean_Å": 2.23}, "W": {"count": 7, "shortest_Å": 2.54, "mean_Å": 2.72}}, "charge_e": -0.38, "volume_Å³": 14.9, "moment_μB": 0.0}, "moving_most_across_the_top": "W, 2.5 Å from the guest", "at_the_end": {"neighbours": {"B": {"count": 2, "shortest_Å": 2.07, "mean_Å": 2.2}, "N": {"count": 2, "shortest_Å": 1.96, "mean_Å": 2.24}, "W": {"count": 7, "shortest_Å": 2.57, "mean_Å": 2.71}}, "charge_e": -0.39, "volume_Å³": 14.3, "moment_μB": 0.0}, "jump_Å": 2.11, "neighbours_left_behind": 4, "other_atoms_that_moved_over_1_Å": ["W 1.0"], "band": [[0.0, 0.0], [0.4, 0.59], [1.4, 1.66], [2.0, 2.03], [2.1, 2.17], [2.1, 1.94], [2.1, 1.72]], "proposed_paths_that_gave_no_band": 1, "moved_with_spin": false, "rise_in_the_cell's_pressure_from_start_to_top_GPa": 1.62}, "notes_on_the_results": {"doubts": ["The motion across the top is chiefly that of other atoms, so the barrier of the hopping atom's own step may differ."]}}], "run_times": ["a search for paths on the learned potential PET-MAD-S 1.6 (111 atoms): 4,537 s on 16 vCPUs (Intel Xeon).", "r²SCAN relaxations and elastic bands in our DFT code, for a guest in a void, 14 runs (111 atoms): 40 to 162 s each on one H100.", "searches for saddles and their ends with a learned potential, and not DFT, 6 runs (111 atoms): 50 to 122 s each on one shared H100.", "a search for paths on the learned potential PET-MAD-S 1.6, 3 runs (111 atoms): 1,310 to 2,854 s each on 4 vCPUs (AMD EPYC).", "searches for lower electronic states, and single points in r²SCAN, PBEsol and RPBE, in our DFT code, 6 runs (111 atoms): 79 to 113 s each on one H100.", "r²SCAN relaxation of an element's crystal in our DFT code (1 atoms): 9 s on 8 vCPUs (AMD EPYC).", "PBEsol relaxation of an element's crystal in our DFT code (1 atoms): 9 s on 8 vCPUs (AMD EPYC).", "RPBE relaxation of an element's crystal in our DFT code (1 atoms): 8 s on 8 vCPUs (AMD EPYC).", "searches for lower electronic states, and single points in r²SCAN, PBEsol and RPBE, in our DFT code, 3 runs (110 atoms): 34 to 39 s each on one H200."]}